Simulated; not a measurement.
{"formula": "Fe3S4", "space_group": "P-1", "property": "plasma frequency and Fermi velocity", "method": {"name": "r²SCAN", "program": "The DFT code and BoltzTraP2 26.3.1", "known_error": "In our tests on 28 metals, its plasma frequencies missed the measured ones by 13% in the median and were mostly too high, most of all in the magnets Fe and FeSn, at 1.7 and 2.6 times the measured."}, "notes": ["BoltzTraP2 interpolated the bands from 1156 irreducible k-points. The sums over the Fermi surface are at 300 K, without spin–orbit coupling. The plasma frequency is Drude's, unscreened. All electrons are taken to have one mean free path λ, which isn't calculated. Correlations that make electrons heavier are left out.", "These are the figures of the magnetic order that is given, and can change much with that order.", "The remaining notes are on the crystal's structure and ground state.", "Without a U, r²SCAN can turn an insulating sulfide or selenide with moments into a metal, as r²SCAN did GaV₄S₈ in our tests, though most such metals had no gap in HSE06 either.", "r²SCAN can give a metal moments that are too large, or that the real one lacks, and can choose the wrong order."], "caution": "The crystal's structure or ground state is in some doubt; see the notes after the results.", "values": {"plasma_frequency_eV": 1.29, "rms_fermi_velocity_1e5_m_per_s": 1.92, "resistivity_times_mean_free_path_1e-16_ohm_m2": 65.0, "lowest_plasma_frequency_eV": 0.74, "highest_plasma_frequency_eV": 1.83, "resistivity_times_mean_free_path_along_best_axis_1e-16_ohm_m2": 40.4, "resistivity_times_mean_free_path_along_worst_axis_1e-16_ohm_m2": 136, "spin_polarisation_of_current_percent": 29}, "structure": {"cell": {"a": 6.275, "b": 6.287, "c": 6.451, "alpha": 94.99, "beta": 90.99, "gamma": 93.75}, "sites": [["Fe", "2i", 0.0453, 0.2178, 0.4005], ["Fe", "2i", 0.1102, 0.4441, 0.8154], ["Fe", "2i", 0.2858, 0.5945, 0.4474], ["S", "2i", 0.1189, 0.855, 0.2847], ["S", "2i", 0.2197, 0.3808, 0.1337], ["S", "2i", 0.2691, 0.7679, 0.7763], ["S", "2i", 0.3565, 0.2796, 0.6122]], "relaxed_in": "r²SCAN", "starting_structure": "a calculated one from the Open Quantum Materials Database"}, "ground_state": {"method": "r²SCAN", "program": "dft", "energy_above_hull_meV_per_atom": 126, "magnetic_order": "ferrimagnetic"}, "notes_on_the_results": {"notes": ["The plasma frequency is 1.83 eV at 5° from c, 1.06 at 14° from a and 0.74 at 14° from the normal to the ac plane, with a root mean square of 1.29.", "The resistivity times λ is 40.4 × 10⁻¹⁶ Ω m² at 4° from c, 71.2 at 15° from a and 136 at 14° from the normal to the ac plane, with a harmonic mean of 65.0.", "The mean plasma frequency is 1.04 eV for the majority spin and 0.77 eV for the minority spin, which add in squares. In these sums the two spins have 0.11 and 0.20 states per eV and atom, with root-mean-square velocities of 2.58 and 1.43 × 10⁵ m/s. With one relaxation time, the current's spin polarisation is 29%, in favour of the majority spin.", "The remaining notes are on the crystal's structure and ground state.", "The crystal's relaxation began in space group R-3 with 14 atoms in the primitive cell, and didn't keep that symmetry.", "Another structure of this formula, one from the Materials Project in space group Fd-3m, lies 114 meV per atom below the crystal."]}, "run_times": {"this_property": ["r²SCAN single point with band energies, 7 runs (14 atoms, 360 k-points, spin-polarised): from 48 s (bands at 162 k-points) to 70 s (bands at 320 k-points) on 16 vCPUs (AMD EPYC), summing to 6.9 min.", "BoltzTraP2, band interpolation and Boltzmann transport, 3 runs (14 atoms, 13 bands): from 6 s (162 irreducible k-points) to 8 s (1,156 irreducible k-points) on 4 vCPUs (AMD EPYC), summing to 20 s.", "Together these used 1.9 vCPU-hours."]}}